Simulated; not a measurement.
{"formula": "HoFeO3", "space_group": "Pnma", "property": "magnetic ground state among collinear orders", "method": {"name": "r²SCAN+U (U = 2.5 eV on Fe)", "program": "our DFT code", "known_error": "On oxides and halides with a U in our tests, it told rightly whether a magnet has a net moment or is an antiferromagnet in 158 of 184, missed measured ordered moments by 0.3 μB on average, and gave an order to 10 of 11 that really have none. Its competing phases and elements may have used one too. Put on one zero, their energies agreed within 0.13 meV per atom in nine of ten, but about one magnetic run in fifty ended in another state."}, "notes": ["The moments are spins alone, and a site's is that within a sphere whose radius is about 0.4 of its atom's shortest bond.", "Ho is calculated as trivalent, with its 4f electrons held in the core, so their moment and levels are left out. Its PAW file is pslibrary's, regenerated with an added f projector that was set by agreement with VASP.", "In our tests on oxides, the gap in r²SCAN with a U missed measured ones by 0.5 eV on average, and was about as often too wide as too narrow."], "caution": "Some of these results are doubtful; see the notes after them.", "structure": {"cell": {"a": 5.587, "b": 7.601, "c": 5.25}, "sites": [["Ho", "4c", 0.0707, 0.25, 0.4795], ["Fe", "4a", 0, 0, 0], ["O", "4c", 0.4574, 0.25, 0.6166], ["O", "8d", 0.1948, 0.5597, 0.6917]], "relaxed_in": "r²SCAN+U (U = 2.5 eV on Fe)", "starting_structure": "a measured one from the Crystallography Open Database"}, "values": {"magnetic_order_without_4f_moments": "antiferromagnetic", "kind_of_order_is_decided_in_this_method": true, "net_moment_without_4f_moments_μB_per_formula_unit": 0.0, "site_moments_without_4f_moments_μB": {"Fe": [3.93, -3.93]}, "list_of_orders": [{"order": "the ground state's order (spins opposed in all of the Fe–Fe pairs at 3.81 Å, all at 3.84 Å and none at 5.27 Å)", "energy_meV_per_magnetic_atom": -200}, {"order": "spins opposed in half of the Fe–Fe pairs at 3.81 Å, all at 3.84 Å and none at 5.27 Å", "energy_meV_per_magnetic_atom": -172}, {"order": "spins opposed in none of the Fe–Fe pairs at 3.81 Å, all at 3.84 Å and none at 5.27 Å", "energy_meV_per_magnetic_atom": -143}, {"order": "spins opposed in all of the Fe–Fe pairs at 3.81 Å, half at 3.84 Å and none at 5.27 Å", "energy_meV_per_magnetic_atom": -138}, {"order": "parallel spins", "energy_meV_per_magnetic_atom": 0}]}, "measured": ["The measured magnetic order of its Fe atoms is antiferromagnetic, in a G-type pattern, at 2.5 K, by neutron diffraction, on a single crystal (Chatterji et al., arXiv:1604.08349, 2016).", "A real order can be non-collinear, or repeat over a longer distance than any of the few arrangements that are calculated."], "ground_state": {"method": "r²SCAN+U", "program": "our DFT code", "energy_above_hull_meV_per_atom": 0}, "notes_on_the_results": {"notes": ["By their coarse meshes of k-points, the list's energies can be several meV off.", "Spins are opposed in all of the Fe–Fe pairs at 3.80 Å and in all at 3.83 Å. The spins form alternating (110) layers, 2.3 Å apart. The pairs that O bridges at over 140° are Fe–O–Fe at 3.80 Å (142°) and 3.83 Å (144°), all opposed.", "This is the lowest state found from 18 collinear starts. The list's distances and energies, per Fe, are from rougher runs with fewer k-points, on the structure relaxed from parallel spins. With the two compared states relaxed and with the full k-points, this state lies 205 meV per Fe below parallel spins. The list leaves out further states, from −136 up."]}}